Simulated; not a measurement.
{"formula": "C6H10Cl4N2Pt", "space_group": "P2_1/c", "property": "relaxed structure and formation energy", "method": {"name": "r²SCAN+rVV10", "program": "dft", "known_error": "On molecular and organic crystals with hydrogen in our tests, none with a Hubbard U, it put 14 formation energies 0.1 eV per atom below their measured enthalpies, and made volumes 5% too small, on average. Its competing phases and elements may have used any of our builds. Put on one zero, their energies agreed within 0.13 meV per atom in nine of ten, but about one magnetic run in fifty ended in another state."}, "notes": ["The values with spin–orbit coupling rest on a further run, with no atom moved. All the others leave it out.", "The hull is built from a list of measured and predicted phases of these elements, in the same method. Most of those were relaxed by a learned potential and then loosely by DFT, which in a few left the potential's cell as it was.", "In our tests the cohesive energies of 22 transition metals missed by 0.4 eV per atom on average, and a compound carries its elements' errors in proportion.", "The formation energy leaves out zero-point energy, which matters with so much hydrogen.", "The cohesive energy is relative to free atoms, and not to free molecules.", "An organic compound can lie far above the hull and still keep, since its bonds change only over high barriers.", "The groups are judged by their atoms' distances, and leave out bonds to metals.", "A label such as H1 counts that element's sites, in the structure's order.", "The formation energy is relative to N₂ molecules, H₂ molecules, fcc Pt, graphite and Cl₂ molecules.", "Our list of phases has no other structure of this formula, so none was compared.", "In a crystal of molecules, the gap in r²SCAN+rVV10 was typically 35 to 45% narrower than by G₀W₀ in our tests."], "structure": {"cell": {"a": 5.959, "b": 8.776, "c": 11.675, "beta": 103.88}, "sites": [["N", "4e", 0.2687, 0.0354, 0.1303], ["H", "4e", 0.2085, 0.0117, 0.5278], ["H", "4e", 0.2444, 0.1307, 0.6525], ["H", "4e", 0.255, 0.6407, 0.2157], ["H", "4e", 0.4675, 0.6832, 0.1381], ["H", "4e", 0.4782, 0.1008, 0.5849], ["Pt", "2a", 0, 0, 0], ["C", "4e", 0.3303, 0.0476, 0.6085], ["C", "4e", 0.4016, 0.5932, 0.1864], ["C", "4e", 0.4183, 0.0608, 0.2101], ["Cl", "4e", 0.1427, 0.1678, 0.879], ["Cl", "4e", 0.188, 0.7984, 0.9324]], "relaxed_in": "r²SCAN+rVV10", "before_relaxation": {"source": "a measured one from the Crystallography Open Database", "space_group": "P2_1/c", "cell": {"a": 5.968, "b": 8.871, "c": 11.906, "beta": 103.93}, "sites": [["N", "4e", 0.2684, 0.0378, 0.1295], ["H", "4e", 0.2202, 0.0136, 0.542], ["H", "4e", 0.2524, 0.1155, 0.6556], ["H", "4e", 0.2692, 0.6373, 0.2139], ["H", "4e", 0.4598, 0.6734, 0.1435], ["H", "4e", 0.4638, 0.0917, 0.5965], ["Pt", "2a", 0, 0, 0], ["C", "4e", 0.3283, 0.0439, 0.6142], ["C", "4e", 0.4042, 0.5956, 0.1899], ["C", "4e", 0.4137, 0.0627, 0.2072], ["Cl", "4e", 0.1397, 0.1675, 0.8833], ["Cl", "4e", 0.1922, 0.8037, 0.9353]]}}, "values": {"formation_energy_eV_per_atom": -0.227, "energy_above_hull_meV_per_atom": 264, "cohesive_energy_eV_per_atom": 4.17, "band_gap_eV": 2.45, "gap_is_direct": true, "least_direct_gap_eV": 2.45, "density_g_per_cm3": 2.5, "volume_Å3_per_atom": 12.89, "magnetic_order": "none", "formation_energy_with_spin_orbit_eV_per_atom": -0.229, "band_gap_with_spin_orbit_eV": 2.41, "least_direct_gap_with_spin_orbit_eV": 2.43, "covalent_groups_of_non_metals_per_formula_unit": {"C3H5N": 2}, "dimensions_of_bonding": 0, "is_polar": false, "nearest_neighbours_Å": {"H–C": 1.09, "N–C": 1.15, "N–Pt": 1.95, "Pt–Cl": 2.33}, "neighbours": {"N": "1 C at 1.15 Å and 1 Pt at 1.95 Å (C–N–Pt 176°)", "H1, H2, H3, H4 and H5": "1 C at 1.09 to 1.10 Å", "Pt": "2 N at 1.95 Å (180° apart) and 4 Cl (2 at 2.33 and 2 at 2.34 Å) [PtN₂Cl₄ octahedron]", "C1": "3 H at 1.09 Å and 1 C at 1.53 Å", "C2": "2 H at 1.09 and 1.10 Å (107° apart) and 2 C at 1.44 and 1.53 Å (C–C–C 113°)", "C3": "1 N at 1.15 Å and 1 C at 1.44 Å (N–C–C 177°)", "Cl1 and Cl2": "1 Pt at 2.33 to 2.34 Å"}, "lowest_mixture_of_other_formulas": [{"formula": "(NH4)2PtCl6", "space_group": "P2_1/c", "share_of_atoms": 0.37, "formation_energy_eV_per_atom": -0.754, "structure_is_by_analogy": true}, {"formula": "NH4Cl", "space_group": "P-43m", "share_of_atoms": 0.261, "formation_energy_eV_per_atom": -0.706, "structure_is_from": "the Materials Project"}, {"formula": "C", "share_of_atoms": 0.239}, {"formula": "CH4", "space_group": "I-43m", "share_of_atoms": 0.109, "formation_energy_eV_per_atom": -0.258, "structure_is_from": "the Materials Project"}, {"formula": "Pt", "share_of_atoms": 0.022}], "energy_above_that_mixture_meV_per_atom": 264}, "measured": ["Measured at 100 K: a = 5.968 Å, b = 8.871 Å, c = 11.906 Å and β = 103.93° (Chernyshev et al., Dalton Transactions, 2012; COD 7029935). The relaxed volume is 3.1% smaller. In the measured cell, the relaxed fractional coordinates put every atom but H within 0.08 Å of its measured place, and every H within 0.20 Å. A measured place of H is often rough, above all where it was found with X-rays, which hardly see H and put it too near the atom that it is bonded to.", "Measured: volume 13.30 Å³/atom (100 K, diffraction)."], "notes_on_the_results": {"notes": ["DFT reaches this structure both by itself and after a learned potential has taken the relaxation's first steps. No distortion of lower symmetry was looked for, except any that an order of spins or orbitals brings, so the crystal may be unstable against one.", "The strongest bonds, judged by their lengths, form separate PtC₆N₂H₁₀Cl₄ groups, and the shortest contact between those is H–H at 2.42 Å. Between atoms other than H it is C–Cl at 3.42 Å.", "The relaxed crystal is itself among the listed phases, and the Materials Project or the COD lists a sample in its space group.", "No moments survive from a start with parallel spins.", "The band gap is direct, at Γ. The conduction bands are as low at a point near k = (0.12, 0.38, 0.24), to within 0.01 eV. Here k is in the reciprocal axes of the conventional cell."]}, "run_times": {"relaxation_and_ground_state": ["The learned potential PET-MAD, first guess at the structure, which DFT may not use (46 atoms): 30 s on 4 vCPUs (AMD EPYC).", "r²SCAN+rVV10 single point, 3 runs (46 atoms, 16 k-points): from 7 s to 19 s (spin-polarised) on 16 vCPUs (Intel Xeon), summing to 41 s.", "r²SCAN+rVV10 relaxation, 3 runs (46 atoms): from 21 s (16 k-points, 8 steps) to 33 s (16 k-points, 11 steps) on 16 vCPUs (Intel Xeon), summing to 79 s.", "r²SCAN+rVV10 single point with band energies, 3 runs (46 atoms, 16 k-points): from 7 s (bands at 10 k-points) to 24 s (bands at 54 k-points) on 16 vCPUs, summing to 49 s.", "r²SCAN+rVV10+SOC single point with band energies (46 atoms, 16 k-points, bands at 14 k-points): 29 s on 16 vCPUs (Intel Xeon).", "Together these used 55 vCPU-minutes."]}}